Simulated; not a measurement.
{"formula": "La6HfO12", "space_group": "R-3", "property": "Bader charges", "method": {"name": "r²SCAN, with Bader's analysis of the density", "program": "our DFT code", "known_error": "In our tests on over 100 crystals, our DFT code's and VASP's mean charges of an element differed by 0.01 e in the median, and by about 0.3 e at most, in perchlorates, where our DFT code's match a calculation with all the electrons."}, "notes": ["Sites are numbered by element in the order of the structure's list, and are given only where an element's atoms differ by 0.05 e or more.", "A Bader charge is not an oxidation state: in a salt it's usually smaller, and in an alloy it also counts how the atoms share the space.", "Our own script averages the atoms' charges, and gives any maximum of the density on a bond between two like atoms of a non-metal or metalloid to those atoms.", "Electrons between the atoms, as in an electride, count as an atom's unless the density has a maximum there.", "The values leave out spin–orbit coupling.", "The remaining notes are on the crystal's structure and ground state.", "Without a U, r²SCAN can turn an insulating oxide or halide with moments into a metal.", "r²SCAN can give a metal moments that are too large, or that the real one lacks, and can choose the wrong order."], "structure": {"cell": {"a": 10.412, "c": 9.898}, "sites": [["La", "18f", 0.0568, 0.2631, 0.657], ["Hf", "3a", 0, 0, 0], ["O", "18f", 0.0427, 0.2278, 0.4029], ["O", "18f", 0.0408, 0.1935, 0.8939]], "relaxed_in": "r²SCAN", "starting_structure": "a calculated one from the Alexandria database"}, "values": {"mean_charges_e": {"La": 2.14, "Hf": 2.69, "O": -1.3}, "charges_of_unlike_sites_e": {"O1": -1.22, "O2": -1.37}, "mean_basin_volumes_Å3": {"La": 18.7, "Hf": 10.5, "O": 15.6}}, "ground_state": {"method": "r²SCAN", "program": "our DFT code", "energy_above_hull_meV_per_atom": 96, "magnetic_order": "ferromagnetic"}, "notes_on_the_results": {"notes": ["The remaining notes are on the crystal's structure and ground state.", "The ground state's Fermi level lies about 0.2 eV below a gap of about 4.5 eV, with 2 holes between them for every 19 atoms."]}, "run_times": {"this_property": ["Our DFT code, r²SCAN single point with Bader charges (19 atoms, 324 k-points, spin-polarised): 48 s on 16 vCPUs (AMD EPYC)."]}}